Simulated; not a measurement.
{"formula": "Ag5Sn", "space_group": "C2", "property": "Mössbauer parameters", "of": {"nucleus": "119Sn"}, "method": {"name": "r²SCAN", "program": "dft", "known_error": "In our tests its isomer shifts missed 27 measured ones by 0.12 mm/s on average, and its splittings were typically a quarter off, and too large for tin(II)."}, "notes": ["The parameters are for atoms at rest. Velocities are for the γ ray of 23.87 keV. The splitting has the sign of eQVzz, for the excited level's tabulated quadrupole moment Q of −132 mb (Stone, IAEA, INDC(NDS)-0833, 2021).", "The isomer shift is against CaSnO₃ or SnO₂, from the density at the nucleus by a straight line that is fitted to the measured shifts of 27 sites. How well it ranks similar crystals hasn't been tested.", "Spin–orbit coupling is left out, which can move the gradients at and beside Sn. In our tests it moved some heavy elements' by next to nothing, and Bi's in Bi₂Se₃ by over half.", "The remaining notes are on the crystal's structure and ground state.", "r²SCAN puts grey tin, the reference for Sn, about 0.1 eV per atom too far below white tin, the metal (against the real difference in Mehl et al., arXiv:2010.07168). So a metal's formation energy can be about 0.1 eV too high for each Sn atom, as our fit to measured intermetallics also finds, with a wide scatter. That changes its energy above the hull only where elemental Sn is a competing phase."], "values": {"sites": {"Sn": {"isomer_shift_mm_per_s": 2.05, "quadrupole_splitting_mm_per_s": 0.13, "Vzz_1e21_V_per_m2": -1.51, "asymmetry": 0.19, "Vzz_axis": "at 34° to its shortest bond (to Ag)"}}}, "structure": {"cell": {"a": 8.908, "b": 5.112, "c": 5.653, "beta": 121.75}, "sites": [["Ag", "2a", 0, 0, 0], ["Ag", "4c", 0.1654, 0.5034, 1.0002], ["Ag", "4c", 0.1664, 0.6673, 0.4993], ["Sn", "2b", 0, 0.167, 0.5]], "relaxed_in": "r²SCAN", "starting_structure": "a calculated one from the Alexandria database"}, "ground_state": {"method": "r²SCAN", "program": "dft", "energy_above_hull_meV_per_atom": 15, "magnetic_order": "none"}, "notes_on_the_results": {"notes": ["At Sn, a coarser mesh of k-points changes the quadrupole splitting by 0.01 mm/s.", "By Löwdin's projections, Sn's valence shell holds 1.64 s and 3.31 p electrons, of which the p orbital along the axis of Vzz holds 1.11 electrons, and the two across it 1.10 each on average. These counts move charge from anions to cations, so they compare only between sites with like neighbours, and to about 0.03 electron. In our tests an imbalance of under 0.2 electron followed the gradient poorly. In a few test crystals an s electron was worth about +3.6 mm/s of shift, and a p electron −0.4.", "The remaining notes are on the crystal's structure and ground state.", "The crystal's structure is within 0.1 Å of space group R32."]}, "run_times": {"this_property": ["r²SCAN single point with electric field gradients, 2 runs (6 atoms): 23 s (1,764 k-points) and 40 s (3,840 k-points) on 16 vCPUs (AMD EPYC).", "r²SCAN single point (6 atoms, 864 k-points): 46 s on 4 vCPUs (AMD EPYC).", "Together these used 20 vCPU-minutes."]}}